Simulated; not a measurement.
{"formula": "Ag2InBSe4", "space_group": "I-4", "property": "Bader charges", "method": {"name": "r²SCAN, with Bader's analysis of the density", "program": "our DFT code", "known_error": "In our tests on over 100 crystals, our DFT code's and VASP's mean charges of an element differed by 0.01 e in the median, and by about 0.3 e at most, in perchlorates, where our DFT code's match a calculation with all the electrons."}, "notes": ["A Bader charge is not an oxidation state: in a salt it's usually smaller, and in an alloy it also counts how the atoms share the space.", "Our own script averages the atoms' charges, and gives any maximum of the density on a bond between two like atoms of a non-metal or metalloid to those atoms.", "The remaining notes are on the crystal's structure and ground state.", "r²SCAN puts Cu's and Ag's filled d levels too high, so such a compound's gap is typically 0.6 to 1.1 eV too narrow, and can close."], "structure": {"cell": {"a": 5.925, "c": 10.703}, "sites": [["Ag", "2a", 0, 0, 0], ["Ag", "2c", 0, 0.5, 0.25], ["In", "2b", 0, 0, 0.5], ["B", "2d", 0, 0.5, 0.75], ["Se", "8g", 0.2073, 0.2939, 0.8573]], "relaxed_in": "r²SCAN", "starting_structure": "a calculated one, made by putting other elements into a structure from the Materials Project or the Crystallography Open Database and relaxing it with the learned potential PET-OMat"}, "values": {"mean_charges_e": {"Ag": 0.34, "In": 1.12, "B": 0.85, "Se": -0.66}, "mean_basin_volumes_Å3": {"Ag": 23.2, "In": 20.9, "B": 7.0, "Se": 28.4}}, "ground_state": {"method": "r²SCAN", "program": "our DFT code", "energy_above_hull_meV_per_atom": 32, "magnetic_order": "none"}, "run_times": {"this_property": ["Our DFT code, r²SCAN single point with Bader charges (8 atoms, 200 k-points): 13 s on 4 vCPUs (AMD EPYC)."]}}